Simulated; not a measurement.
{"material": "amorphous SiO₂/largely crystalline HfO₂ with an oxide layer of 75% Na and 25% Dy", "family": "dipole layers between amorphous silica and largely crystalline hafnia", "design": {"dopant": "Na", "codopant": "Dy", "share": 25}, "added_cations_1e14_per_cm2": {"Dy": 1.81, "Na": 5.44}, "method": "Learned potentials made this structure. NEP89 quenched the two films, and PET-MAD relaxed them, and then, with every mass set to 25 u, melted the middle of the stack at 5000 K, held it at 3200 K for 4.5 ps, cooled it to 1400 K in 9 ps and then to 100 K, and relaxed it. r²SCAN in our DFT code at 500 eV (PAW, Γ point, dipole correction) then relaxed it for up to 12 steps, towards 0.12 eV/Å. Atoms tagged 0 stayed where the potentials put them, and those tagged 2 moved as one body. The undoped stacks' and crystalline oxides' values were calculated beforehand in our DFT code, with the same PAW files. A threshold shift is the vacuum step of a blank, which is the same stack with a layer of HfO₂, less this stack's. The learned potential is poor for open 4f shells, so it melted Y in place of Dy, and only the DFT relaxation tells the two apart. There Dy is trivalent, with its 4f electrons held in the core, so their levels are left out of the gap.", "check_against_measurements": "This method missed its check: for six elements, differences between mean shifts were 0.32 V off, where 0.25 was allowed and predicting no change gives 0.44. That supports a large change's direction, and not its size. The other quantities are unchecked. Measured with Dy alone, in other stacks: about −0.25 V from a 1 nm cap, of which an unknown share reached the interface (Van Elshocht et al., Journal of Vacuum Science and Technology B 27, 209, 2009). No measured shift was compared for Na.", "limits": "There is no silicon channel, gate metal or fixed charge, and the layer was put at the interface by hand. The potentials have no explicit long-range electrostatics. PET-MAD's energies favour large dipoles more than r²SCAN's do, so it probably exaggerates differences between layers. The slab's free faces can set its gap. The melt's height is fixed by an assumed volume for each oxide, which the added thickness mostly repeats.", "note": "This is one small glass. Its step scatters from glass to glass by 0.6 to 1.2 V, depending on the layer, so only the mean of many is a prediction. A state's shares are as our DFT code divides it among the atoms, and another division would give other shares.", "caution": "Some of these results are doubtful; see the notes after them.", "zero_of_the_shifts": "The blank only adds HfO₂ to HfO₂, which should shift nothing, yet its vacuum step lies 0.26 ± 0.05 V from that of the stack with no layer, for an unknown cause. So the zero of these shifts is unsure by about that much, and those from the blank were mostly more negative than the measured ones.", "threshold_shift_of_all_cells_V": {"mean": -1.34, "standard_error": 0.082, "cells": 127, "mean_from_the_stack_with_no_layer": -1.087}, "r2SCAN": {"vacuum_step_hafnia_less_silica_eV": 0.215, "slab_gap_eV": 3.761, "highest_filled_state_shares": {"O": 0.94, "Si": 0.0, "Hf": 0.04, "Na": 0.02, "Dy": 0.0}, "lowest_empty_state_shares": {"O": 0.64, "Si": 0.17, "Hf": 0.04, "Na": 0.13, "Dy": 0.02}, "threshold_shift_V": -0.983, "largest_force_left_eV_per_angstrom": 0.089, "dopants": {"Dy": {"effective_coordination_number": 5.05, "oxygen_bond_angstrom": 2.229, "share_of_its_oxygens_on_Si": 0.5, "share_of_its_oxygens_on_Hf": 0.5}, "Na": {"effective_coordination_number": 4.17, "oxygen_bond_angstrom": 2.334, "share_of_its_oxygens_on_Si": 0.52, "share_of_its_oxygens_on_Hf": 0.61}}, "Si_O_Si_bridges": 44, "oxygens_on_one_Si": 8, "O_O_bonds": 0}, "structure_from_the_learned_potentials": {"cell_angstrom": [10.5, 10.5, 28.0], "elements": "O Si Si O O Si Si O O Si O O O O O O Si Si O O O O O Si O O O O O Si O O Si Si Si O O O O O Si O Si O O Si O Si O O O O O O Si Si Si O Si O Si O O O O O Si Si Si O O O O O Hf O O O O O Hf O Hf O Hf O O O O Hf O O O O O Hf O Hf Hf O Hf O O Hf Hf O O O O Hf O O Hf O O Hf Hf O Hf Hf O Hf Hf O O O Hf O O O O Hf O Hf O O Hf Hf O O O O O O Na Na O Na Dy O Na O Dy O Na O Na O", "tags": "10001001011011011111001100001111101001110010110010011001110010110010011122221221212122121122222112222121121211221221121211111121211221122211111111111111111111", "positions_angstrom": [[0.289, 3.266, 10.112], [0.858, 0.258, 6.412], [0.683, 7.931, 6.064], [0.767, 7.976, 7.694], [5.992, 10.175, 17.084], [5.648, 7.048, 6.318], [1.409, 3.101, 6.477], [4.036, 6.43, 13.03], [6.904, 7.275, 5.266], [3.404, 0.996, 11.128], [0.151, 9.61, 11.902], [8.52, 2.298, 7.939], [4.258, 0.311, 9.921], [5.873, 10.11, 11.789], [2.857, 6.079, 7.783], [2.742, 10.336, 12.081], [2.863, 7.385, 13.779], [5.82, 0.114, 10.227], [9.742, 7.329, 10.95], [1.87, 8.875, 10.032], [10.346, 3.455, 6.218], [1.143, 9.414, 5.53], [4.293, 1.868, 12.077], [9.535, 8.932, 10.936], [4.306, 6.373, 5.662], [8.108, 4.556, 6.718], [7.948, 8.412, 7.351], [8.141, 2.042, 5.466], [8.101, 9.111, 11.593], [7.631, 2.575, 9.309], [9.532, 4.974, 11.371], [0.901, 5.947, 9.581], [4.719, 6.307, 11.51], [8.178, 8.204, 5.73], [6.646, 8.719, 12.222], [1.36, 10.481, 7.934], [1.685, 6.778, 5.536], [2.186, 1.687, 10.367], [6.402, 9.381, 9.35], [1.996, 7.901, 12.491], [8.206, 0.493, 6.02], [6.148, 6.028, 7.466], [9.867, 3.064, 14.335], [6.993, 0.261, 7.114], [1.79, 6.491, 14.528], [1.703, 9.203, 11.629], [1.627, 2.932, 8.064], [8.802, 3.104, 6.543], [9.894, 9.442, 9.437], [5.395, 8.51, 7.048], [6.852, 3.969, 8.969], [8.424, 2.711, 10.745], [3.593, 6.595, 10.331], [9.749, 0.4, 6.534], [2.838, 5.842, 6.19], [1.785, 3.023, 9.623], [9.84, 5.984, 10.064], [5.349, 4.853, 11.547], [6.639, 9.308, 7.783], [1.596, 1.596, 5.844], [9.792, 3.333, 11.342], [2.412, 4.269, 5.904], [5.932, 7.435, 11.484], [6.606, 1.415, 9.719], [9.667, 7.594, 5.54], [8.064, 9.692, 5.025], [2.546, 5.779, 9.369], [0.899, 9.18, 8.785], [7.376, 5.182, 8.035], [8.64, 5.849, 8.955], [2.774, 3.779, 14.19], [2.8, 4.25, 9.884], [4.5, 6.659, 21.164], [4.169, 8.408, 22.975], [3.021, 10.159, 22.549], [6.978, 4.909, 22.928], [8.414, 1.464, 18.674], [9.422, 8.412, 22.972], [7.021, 10.162, 20.969], [8.722, 10.084, 17.01], [0.357, 1.409, 21.442], [0.098, 4.364, 15.003], [5.614, 4.908, 21.45], [6.026, 6.548, 17.213], [3.024, 3.158, 22.546], [1.726, 4.914, 22.925], [3.05, 1.315, 18.621], [7.027, 6.653, 20.967], [6.091, 4.96, 14.529], [7.053, 10.229, 18.694], [4.497, 3.159, 21.156], [4.495, 10.162, 21.164], [9.748, 6.662, 21.159], [1.725, 1.409, 22.915], [9.422, 4.914, 22.975], [1.969, 10.2, 18.886], [0.974, 6.204, 17.184], [8.277, 6.659, 22.552], [5.612, 1.411, 21.454], [9.42, 1.405, 22.97], [8.275, 3.16, 22.557], [0.487, 8.304, 19.287], [1.772, 3.163, 20.962], [2.023, 3.085, 18.795], [1.933, 6.687, 18.89], [7.027, 3.16, 20.971], [0.583, 1.412, 19.268], [9.748, 3.163, 21.167], [0.71, 10.153, 17.311], [9.931, 1.349, 17.329], [9.741, 10.159, 21.154], [6.98, 8.409, 22.921], [9.831, 4.9, 17.653], [1.772, 10.156, 20.962], [1.776, 6.658, 20.962], [7.219, 3.136, 18.853], [7.238, 6.752, 18.849], [4.166, 1.414, 22.974], [6.975, 3.453, 15.452], [3.024, 6.658, 22.55], [3.147, 3.579, 17.08], [4.629, 4.941, 17.686], [9.77, 8.501, 17.661], [3.776, 5.947, 16.149], [0.56, 4.897, 19.336], [9.854, 1.736, 15.261], [0.362, 4.913, 21.448], [2.902, 8.419, 18.583], [1.728, 8.411, 22.919], [8.86, 6.725, 17.233], [8.359, 3.577, 13.989], [8.275, 10.158, 22.551], [6.978, 1.413, 22.93], [2.077, 4.772, 15.662], [5.933, 8.387, 19.354], [4.168, 4.905, 22.969], [0.361, 8.413, 21.444], [5.61, 8.41, 21.45], [8.468, 3.412, 16.964], [0.586, 3.175, 17.369], [8.363, 8.522, 19.014], [5.917, 3.418, 17.258], [5.823, 2.112, 14.672], [5.881, 4.958, 19.349], [4.51, 0.089, 13.784], [0.093, 6.057, 13.251], [6.673, 8.504, 13.804], [4.685, 8.516, 17.511], [4.612, 3.594, 13.276], [10.378, 2.814, 12.74], [7.322, 10.382, 15.261], [5.972, 1.469, 19.337], [5.496, 6.976, 15.08], [8.378, 4.919, 19.053], [7.411, 4.935, 12.369], [3.158, 5.089, 19.062], [4.67, 1.526, 17.122], [3.779, 8.418, 14.592]]}, "structure_after_r2SCAN": {"cell_angstrom": [10.5, 10.5, 28.0], "elements": "O Si Si O O Si Si O O Si O O O O O O Si Si O O O O O Si O O O O O Si O O Si Si Si O O O O O Si O Si O O Si O Si O O O O O O Si Si Si O Si O Si O O O O O Si Si Si O O O O O Hf O O O O O Hf O Hf O Hf O O O O Hf O O O O O Hf O Hf Hf O Hf O O Hf Hf O O O O Hf O O Hf O O Hf Hf O Hf Hf O Hf Hf O O O Hf O O O O Hf O Hf O O Hf Hf O O O O O O Na Na O Na Dy O Na O Dy O Na O Na O", "tags": "10001001011011011111001100001111101001110010110010011001110010110010011122221221212122121122222112222121121211221221121211111121211221122211111111111111111111", "positions_angstrom": [[0.191, 3.387, 10.011], [0.858, 0.258, 6.412], [0.683, 7.931, 6.064], [0.767, 7.976, 7.694], [5.753, 10.541, 16.934], [5.648, 7.048, 6.318], [1.409, 3.101, 6.477], [3.918, 6.462, 12.978], [6.904, 7.275, 5.266], [3.324, 1.112, 11.136], [0.09, 9.69, 11.858], [8.52, 2.298, 7.939], [4.165, 0.444, 9.903], [5.796, 10.212, 11.744], [2.857, 6.079, 7.783], [2.686, 10.43, 12.076], [2.76, 7.429, 13.749], [5.721, 0.18, 10.18], [9.675, 7.377, 10.954], [1.86, 8.935, 10.037], [10.346, 3.455, 6.218], [1.143, 9.414, 5.53], [4.197, 2.022, 12.059], [9.481, 8.985, 10.904], [4.306, 6.373, 5.662], [8.108, 4.556, 6.718], [7.948, 8.412, 7.351], [8.141, 2.042, 5.466], [8.026, 9.189, 11.501], [7.614, 2.57, 9.294], [9.437, 5.02, 11.328], [0.854, 6.037, 9.57], [4.639, 6.395, 11.476], [8.178, 8.204, 5.73], [6.58, 8.836, 12.182], [1.36, 10.481, 7.934], [1.685, 6.778, 5.536], [2.054, 1.767, 10.413], [6.294, 9.422, 9.325], [1.928, 7.979, 12.454], [8.206, 0.493, 6.02], [6.148, 6.028, 7.466], [9.772, 3.185, 14.195], [6.993, 0.261, 7.114], [1.637, 6.555, 14.432], [1.653, 9.291, 11.623], [1.627, 2.932, 8.064], [8.802, 3.104, 6.543], [9.877, 9.444, 9.395], [5.395, 8.51, 7.048], [6.852, 3.969, 8.969], [8.4, 2.683, 10.719], [3.529, 6.693, 10.289], [9.749, 0.4, 6.534], [2.838, 5.842, 6.19], [1.706, 3.089, 9.623], [9.793, 6.038, 10.057], [5.252, 4.941, 11.467], [6.639, 9.308, 7.783], [1.596, 1.596, 5.844], [9.737, 3.388, 11.287], [2.412, 4.269, 5.904], [5.832, 7.542, 11.492], [6.551, 1.439, 9.652], [9.667, 7.594, 5.54], [8.064, 9.692, 5.025], [2.494, 5.836, 9.367], [0.899, 9.18, 8.785], [7.376, 5.182, 8.035], [8.615, 5.897, 8.925], [2.556, 3.772, 14.158], [2.718, 4.313, 9.9], [4.233, 7.024, 21.019], [3.903, 8.774, 22.83], [2.754, 10.524, 22.404], [6.712, 5.274, 22.784], [8.184, 1.804, 18.614], [9.156, 8.777, 22.827], [6.754, 10.527, 20.825], [8.465, 10.483, 16.916], [0.09, 1.774, 21.298], [-0.108, 4.57, 14.78], [5.347, 5.273, 21.306], [5.778, 6.887, 17.088], [2.757, 3.524, 22.402], [1.459, 5.279, 22.78], [2.813, 1.601, 18.542], [6.76, 7.018, 20.823], [6.108, 5.136, 14.347], [6.791, 10.585, 18.561], [4.23, 3.524, 21.011], [4.229, 10.527, 21.02], [9.482, 7.028, 21.014], [1.458, 1.774, 22.77], [9.155, 5.279, 22.831], [1.731, 10.49, 18.752], [0.797, 6.472, 17.018], [8.01, 7.024, 22.407], [5.345, 1.776, 21.309], [9.153, 1.77, 22.826], [8.009, 3.525, 22.412], [0.25, 8.66, 19.141], [1.505, 3.528, 20.818], [1.83, 3.389, 18.687], [1.682, 7.016, 18.743], [6.76, 3.525, 20.826], [0.343, 1.812, 19.102], [9.481, 3.528, 21.022], [0.466, 10.487, 17.194], [9.711, 1.714, 17.248], [9.475, 10.524, 21.009], [6.714, 8.774, 22.776], [9.632, 5.255, 17.514], [1.505, 10.521, 20.817], [1.509, 7.024, 20.818], [7.015, 3.464, 18.748], [6.989, 7.113, 18.725], [3.899, 1.779, 22.83], [6.88, 3.619, 15.319], [2.757, 7.023, 22.405], [3.038, 3.776, 17.031], [4.436, 5.218, 17.543], [9.51, 8.885, 17.541], [3.694, 5.968, 15.829], [0.296, 5.264, 19.196], [9.83, 1.916, 15.175], [0.096, 5.278, 21.303], [2.669, 8.738, 18.398], [1.462, 8.776, 22.774], [8.661, 7.09, 17.078], [8.226, 3.521, 13.796], [8.008, 10.524, 22.406], [6.711, 1.778, 22.785], [1.862, 4.84, 15.581], [5.677, 8.745, 19.189], [3.902, 5.27, 22.825], [0.094, 8.778, 21.299], [5.343, 8.775, 21.306], [8.378, 3.629, 16.83], [0.489, 3.578, 17.168], [8.116, 8.875, 18.891], [5.8, 3.765, 17.095], [5.634, 2.333, 14.601], [5.642, 5.303, 19.212], [4.329, 0.269, 13.861], [-0.124, 6.288, 13.211], [6.639, 8.67, 13.762], [4.45, 8.855, 17.29], [4.432, 3.774, 13.267], [10.372, 2.868, 12.65], [7.132, 10.633, 15.128], [5.714, 1.839, 19.182], [5.429, 7.11, 14.957], [8.128, 5.274, 18.858], [7.3, 4.943, 12.262], [2.919, 5.448, 18.876], [4.458, 1.88, 17.047], [3.68, 8.498, 14.515]]}, "notes_on_the_results": {"known_limit": "Where our DFT code holds a lanthanide's 4f shell in the core, it uses pslibrary's PAW files with an added f projector. That projector was set by agreement with VASP, so a repeat in VASP isn't wholly independent. "}, "run_times": ["melt and quench of 2 cells with the learned potential PET-MAD, 64 runs (158 atoms): 2,603 to 5,170 s each on 4 vCPUs (AMD EPYC, Intel Xeon).", "r²SCAN relaxation in our DFT code, 127 runs (158 atoms): 119 to 779 s each on 16 vCPUs (AMD EPYC, Intel Xeon).", "HSE06 single point in our DFT code, 4 runs (158 atoms): 431 to 1,361 s each on 16 vCPUs (AMD EPYC, Intel Xeon)."]}